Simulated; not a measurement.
{"formula": "Cs2AuPS4", "space_group": "Pbcm", "property": "Bader charges", "method": {"name": "r²SCAN+rVV10, with Bader's analysis of the density", "program": "our DFT code", "known_error": "In our tests on over 100 crystals, our DFT code's and VASP's mean charges of an element differed by 0.01 e in the median, and by about 0.3 e at most, in perchlorates, where our DFT code's match a calculation with all the electrons."}, "notes": ["Sites are numbered by element in the order of the structure's list, and are given only where an element's atoms differ by 0.05 e or more.", "A Bader charge is not an oxidation state: in a salt it's usually smaller, and in an alloy it also counts how the atoms share the space.", "Our own script averages the atoms' charges, and gives any maximum of the density on a bond between two like atoms of a non-metal or metalloid to those atoms.", "The values leave out spin–orbit coupling.", "The remaining notes are on the crystal's structure and ground state.", "The gap in r²SCAN+rVV10 is typically 20 to 30% too narrow, by our tests."], "structure": {"cell": {"a": 6.851, "b": 20.105, "c": 7.018}, "sites": [["Cs", "4d", 0.1031, 0.1642, 0.25], ["Cs", "4d", 0.293, 0.4854, 0.25], ["Au", "4c", 0.6092, 0.25, 0], ["P", "4d", 0.2244, 0.8868, 0.25], ["S", "4d", 0.0319, 0.3382, 0.25], ["S", "4d", 0.2041, 0.9871, 0.25], ["S", "8e", 0.3873, 0.6359, 0.5056]], "relaxed_in": "r²SCAN+rVV10", "starting_structure": "a calculated one from the Materials Project"}, "values": {"mean_charges_e": {"Cs": 0.83, "Au": 0.07, "P": 1.59, "S": -0.83}, "charges_of_unlike_sites_e": {"S1": -0.97, "S2": -1.0, "S3": -0.68}, "mean_basin_volumes_Å3": {"Cs": 37.6, "Au": 31.4, "P": 10.2, "S": 31.2}}, "ground_state": {"method": "r²SCAN+rVV10", "program": "our DFT code", "energy_above_hull_meV_per_atom": 0, "magnetic_order": "none"}, "run_times": {"this_property": ["Our DFT code, r²SCAN+rVV10 single point with Bader charges (32 atoms, 50 k-points): 37 s on 16 vCPUs (AMD EPYC)."]}}